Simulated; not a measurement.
{"title": "A matched pair for the selective deposition of HfO₂: Hf(NMe₂)₄, with Hhfac as the inhibitor, on W(110) and on Si₃N₄", "precursor": "Hf(NMe₂)₄ [tetrakis(dimethylamido)hafnium]", "inhibitor": "Hhfac [hexafluoroacetylacetone (enol)]", "co-reactant": "H₂O [water]", "series": ["Selective deposition: each precursor, after Hhfac [hexafluoroacetylacetone (enol)], on two surfaces. The first is bare W(110), and the second is amorphous Si₃N₄ with 4.3 NH₂ and 4.3 NH per nm²", "Selective deposition: Hf(NMe₂)₄ [tetrakis(dimethylamido)hafnium], after each inhibitor, on two surfaces. The first is bare W(110), and the second is amorphous Si₃N₄ with 4.3 NH₂ and 4.3 NH per nm²"], "method": "Plane-wave PAW DFT, on periodic slabs. Learned potentials quenched any glass and proposed the poses and paths, and r²SCAN+rVV10 refined the lowest, so it gives the structures, bond lengths and charges. The other functionals' energies are single points on those structures, with hybrids only where the slab has a gap. A lower pose or path may exist, and only a few sorts of first reaction were searched. On a layer those were up to three sorts at what is left of the surface, and one attack on the inhibitor.", "known_errors": "Such calculations failed our test of whether they predict a measured selectivity. A kinetic rule, which we fixed beforehand, turned their energies into a call of growth on one surface, on the other, or with no selectivity. It was right for 22 of 50 published cases (44%), where always saying “no selectivity” is right for 25. Of the 25 selective cases it got 6 and had 3 backwards, and it called 9 of the other 25 selective. Where all the functionals agreed it was right for 19 of 38. On 24 further cases it got 11, as does that same guess. This tests the slabs, the energies and that rule together, and says nothing of any one energy's accuracy. The simpler comparisons of rates that are given here weren't tested themselves, and neither they nor the methods' agreement should be read as a forecast of whether or where a film grows. Each surface is one small, ideal patch, which is taken to stay as it is. A rate is that of the most reactive site that was found, however scarce, so a face with few such sites can seem as reactive as one with many. Steps, grain boundaries, dirt, later reactions, the precursor's decomposition in the gas and the growth of nuclei are left out, so a ratio of first steps' rates isn't a film's selectivity. This method's transition states missed our check against measurements: r²SCAN+rVV10 put 18 of 19, mostly of small molecules on silicon and metals, lower against the gas than experiments do, and was off by 0.38 eV on average (76% of their mean size, or 3.7 decades in a rate at 250 °C), and rev-vdW-DF2 by 0.30 eV (59%). A second check judged r²SCAN+rVV10's mean errors by pass marks that we fixed beforehand. Its measurements are mostly of small molecules, and its desorptions mostly of weakly bound ones, near 200 K. The 55 free-energy barriers to desorption from metals were 22% off, mostly too high, which passes, but is no better than guessing one value for all (rev-vdW-DF2 was 30% off, mostly too low, and misses). Without Au and Ag r²SCAN+rVV10's error is 32%, which would miss. The 31 on bare oxides and graphite were 18% off, which passes (rev-vdW-DF2 was 29% off, and misses). The 20 prefactors of desorption were 1.5 decades off, mostly too high, which only just passes, but is no better than guessing one value for all. The 16 free-energy barriers to a first reaction on metals were 26% off, mostly too low, which misses (rev-vdW-DF2 was 26% off, mostly too low, and misses). The 14 free-energy barriers to a layer's decomposition on metals were 51% off, mostly too high, which misses, and is no better than guessing one value for all (rev-vdW-DF2 was 50% off, and misses). The worst was four times too high, in a perfect layer that left its fragments no free site, and 3 more layers gave no value. The 10 chances that a precursor reacts at a collision were 4.2 decades off, too high in 8, which misses, and is no better than guessing one value for all (rev-vdW-DF2 was 4.0 decades off, too high in 8, and misses). About half of those references are our estimates from the dose that saturates a face, whereas the calculation is for its best site. The 12 chances that H₂ or CH₄ reacts at a collision with a metal were 1.6 decades off, too high in 12, which passes (rev-vdW-DF2 was 1.0 decades off, too high in 10, and passes). The 43 full layers' densities were 27% off, which misses. On metals the outcome was right for 42 of 43 molecules that react on heating, and 18 of 27 that leave whole, which misses. Another 5 of its slowest cases hadn't ended. No rate was checked for a precursor of Mo, Ru or Hf, on a native oxide, or for any precursor on a layer. The Si₃N₄ slab isn't in its lowest form. The values here count from the slab as it was prepared, unless they say otherwise.", "definitions": "Energies are electronic ones, in eV, with no zero-point term. A binding energy, a top and a reaction energy count from the surface and the molecule apart, and are negative where they lie lower. A reaction's top is its highest saddle, or what stands in for one, and its products may lie higher still. Its barrier is that top above the whole molecule's bound state, as it's given. No barrier was searched between that state and the gas or a path's start, so the desorption barrier is taken as the binding's size. A reaction's values are those of the site where its path was followed, and its product may lie lower at another. A table of the fastest reaction's rates takes each method's own fastest at each temperature. But on a layer each reaction's way in from the gas was followed too, and gives the top where it's the harder step. A layer's loss counts from the intact layer, with any co-reactant apart. It's that of one of the better-held molecules, so a weaker one may go sooner, and the last ones later. A method that has no value for it is given r²SCAN+rVV10's in the fates. Those and the uptakes are a freshly dosed layer's, before any co-reactant. A star marks what is bound to the surface, and ·H a molecule or ligand that has taken up a hydrogen.", "rates": {"about": "Rates are by transition-state theory, from each named method's energies on r²SCAN+rVV10's structures, with a value for each temperature. The spread is the range of the methods' logarithms. rev-vdW-DF2 and optB88-vdW are close kin, so their agreement shows little. Gases are ideal, with their translation, rigid rotation, symmetry number and spin. Calculated vibrations are r²SCAN+rVV10's harmonic ones, of the whole molecule and of the surface's light atoms that it engages. A small imaginary one counts as real, and any under 50 cm⁻¹ is raised to that. Estimated vibrations come from a rule of ours, which turns a gas's rigid motions into soft vibrations and is fitted to calculated ones, so their prefactors are only typical ones. On 919 calculated states, most of them outside that fit, it misses the free energy's thermal part by 12% on average (about 13-fold in a rate at 280 °C), and by far more with bulky ligands, so it's shifted to match a like calculated state where there is one. For a bulky precursor that is bonded or reacting on an insulator's layer, that shift instead comes from fits of ours to how tightly its structure is held, made on about 4,000 calculated states. With each face left out in turn, they miss those states' thermal part by 5% on average (about threefold in a rate at 250 °C). They're less sure in the most crowded states, and at a top that is no saddle. On a conductor's layer the same fits are used, and are less sure, since they were made on insulators. They're corrected there by half of their mean miss on the clean face, for that precursor or else for others. Every site is taken to cover 0.2 nm², to match the calculated one, to ignore its neighbours and to trap each molecule that strikes it while it's empty. Desorption follows from that by detailed balance. “At once” marks a constant over kT/h, about 10¹³ s⁻¹, where this theory fails and no spread is given. A reaction's rate is how fast an unreacted site is converted for good, if that were its only reaction. A product can fall back until its by-product leaves, or until a further step uses it up, which is assumed to take a second. Only the time that a site spends unreacted is counted, so a rate can exceed that step's. A reaction with no barrier, whose product lies below the bound molecule, is taken straight from the gas, with no wait as that molecule, so its rate is an upper limit. A layer's group that leaves as a molecule counts as lost only once it's in the gas. An H atom that splits off an arriving molecule on a metal is assumed not to return. The rate includes the wait for a molecule, so it can't exceed the collisions, and methods that all reach that limit may still differ on the barrier. Tunnelling, other conformers and a weakly bound molecule's free gliding are left out, so the spread isn't the whole error. These are single steps on an ideal face, and not rates of growth.", "celsius": [150, 250, 350], "pressures_Pa": {"precursor": 10, "inhibitor": 100, "co-reactant": 100}}, "surfaces": {"W(110)": {"is": "bare W(110)", "work_function_eV": {"r²SCAN+rVV10": 4.99}}, "Si₃N₄": {"is": "amorphous Si₃N₄ with 4.3 NH₂ and 4.3 NH per nm²", "note": "This is one patch of 1.2 nm² of one glass, whose sites differ from each other and from other patches'. Its top has tetrahedra that share an edge, which may be unusually reactive.", "slab's_band_edges_from_the_vacuum_eV": {"r²SCAN+rVV10": {"highest_filled": -4.53, "lowest_empty": -0.76}, "HSE06-D3(BJ)": {"highest_filled": -5.15, "lowest_empty": -0.75}}}}, "precursor_on_the_clean_surfaces": {"W(110)": {"cell": "1.13 nm², 64 atoms before the gas, 3×3 k-points and 510 eV", "whole_molecule": {"held_by": "3 bonds between its Hf and the face's W and 3 bonds between its N and the face's W", "shortest_distances_Å": {"its Hf to the face's W": 2.97, "its N to the face's W": 2.3}, "its_most_stretched_bond": "Hf–N, by 7%", "bader_charge_of_the_bound_molecule_e": -0.37, "binding_energy_eV": {"r²SCAN+rVV10": -4.02, "rev-vdW-DF2": -3.41, "optB88-vdW": -3.36, "spread": "0.66 eV (16%)"}, "vibrations": "calculated", "desorption": {"log10_prefactor_per_second_at_250_C": 23.8, "log10_rate_constant_per_second": {"r²SCAN+rVV10": [-23.7, -14.6, -8.5], "rev-vdW-DF2": [-16.6, -8.8, -3.6], "optB88-vdW": [-15.9, -8.3, -3.2], "spread": [7.8, 6.3, 5.3]}}}, "fastest_reaction_by_r²SCAN+rVV10_at_250_C": {"equation": "Hf(NMe₂)₄ → C₈H₂₃HfN₄* + H*, by C–H scission", "sort": "scission of one of its C–H bonds", "lengths_at_its_top_Å": {"C–H, parting": 1.48}, "bader_charge_of_the_gas's_atoms_at_its_end_e": -1.24, "barrier_eV": {"r²SCAN+rVV10": 0.4, "rev-vdW-DF2": 0.37, "optB88-vdW": 0.44, "spread": "0.07 eV (18%)"}, "top_eV": {"r²SCAN+rVV10": -3.62, "rev-vdW-DF2": -3.04, "optB88-vdW": -2.92, "spread": "0.70 eV (19%)"}, "reaction_energy_eV": {"r²SCAN+rVV10": -4.89, "rev-vdW-DF2": -4.13, "optB88-vdW": -3.96, "spread": "0.93 eV (19%)"}, "vibrations": "calculated", "log10_prefactor_per_second_at_250_C": 13.2}, "log10_rate_of_the_fastest_reaction_per_site_per_second": {"r²SCAN+rVV10": [4.1, 4.1, 4.0], "rev-vdW-DF2": [4.1, 4.1, 4.0], "optB88-vdW": [4.1, 4.1, 4.0], "spread": [0.0, 0.0, 0.0]}, "other_reactions": [{"equation": "Hf(NMe₂)₄ → Hf(NMe₂)₃* + NMe₂*", "doubts": ["Some of these results are doubtful; see the notes after them."], "r²SCAN+rVV10": {"reaction_energy_eV": -4.24}, "notes_on_the_results": {"doubts": ["At 250 °C its product mostly falls back.", "One of its bonds parts where no saddle was located, so its saddle is that of another stage."]}}]}, "Si₃N₄": {"cell": "1.16 nm², 105 atoms before the gas, 1×1 k-points and 510 eV", "doubts": ["Some of these results are doubtful; see the notes after them."], "whole_molecule": {"held_by": "1 bond between its N and the face's Si and 2 bonds between its Hf and the face's N", "shortest_distances_Å": {"its N to the face's Si": 1.94, "its Hf to the face's N": 2.43}, "its_most_stretched_bond": "Hf–N, by 20%", "bader_charge_of_the_bound_molecule_e": -0.08, "binding_energy_eV": {"r²SCAN+rVV10": -1.25, "rev-vdW-DF2": -0.98, "optB88-vdW": -1.29, "HSE06-D3(BJ)": -1.34, "ωB97M-V": -1.46, "spread": "0.48 eV (38%)"}, "vibrations": "calculated", "desorption": {"log10_prefactor_per_second_at_250_C": 23.6, "log10_rate_constant_per_second": {"r²SCAN+rVV10": [10.5, 13.0, "at once"], "rev-vdW-DF2": ["at once", "at once", "at once"], "optB88-vdW": [9.9, 12.6, "at once"], "HSE06-D3(BJ)": [9.3, 12.1, "at once"], "ωB97M-V": [7.9, 10.9, 13.0]}}}, "fastest_reaction_by_r²SCAN+rVV10_at_250_C": {"equation": "N–H* + Hf(NMe₂)₄ → N–Hf(NMe₂)₃* + HNMe₂", "doubts": ["Some of these results are doubtful; see the notes after them."], "sort": "exchange of its NMe₂ with the face's N–H", "lengths_at_its_top_Å": {"N–H, parting": 1.32, "H–N, forming": 1.27, "Hf–N, forming": 2.56}, "barrier_eV": {"r²SCAN+rVV10": 0.34, "rev-vdW-DF2": 0.35, "optB88-vdW": 0.35, "HSE06-D3(BJ)": 0.41, "ωB97M-V": 0.47, "spread": "0.13 eV (38%)"}, "top_eV": {"r²SCAN+rVV10": -0.91, "rev-vdW-DF2": -0.63, "optB88-vdW": -0.94, "HSE06-D3(BJ)": -0.93, "ωB97M-V": -0.99, "spread": "0.36 eV (40%)"}, "reaction_energy_with_the_by_product_in_the_gas_eV": {"r²SCAN+rVV10": -0.33, "rev-vdW-DF2": -0.21, "optB88-vdW": -0.4, "HSE06-D3(BJ)": -0.52, "ωB97M-V": -0.39, "spread": "0.31 eV (94%)"}, "the_same_with_the_product_settled_to_a_lower_form_which_the_rates_do_not_use_eV": {"r²SCAN+rVV10": -1.11, "rev-vdW-DF2": -0.92, "optB88-vdW": -1.14, "HSE06-D3(BJ)": -1.28, "ωB97M-V": -1.27, "spread": "0.36 eV (32%)"}, "desorption_barrier_of_the_by_product_eV": {"r²SCAN+rVV10": 0.65, "rev-vdW-DF2": 0.51, "optB88-vdW": 0.64, "HSE06-D3(BJ)": 0.53, "ωB97M-V": 0.73, "spread": "0.22 eV (34%)"}, "vibrations": "calculated", "log10_prefactor_per_second_at_250_C": 13.1, "notes_on_the_results": {"doubts": ["A neighbouring proton served, and at the path's end its group hasn't got the reacting group's own in return.", "On its path the molecule comes near its periodic image, so the values include that contact."]}}, "log10_rate_of_the_fastest_reaction_per_site_per_second": {"r²SCAN+rVV10": [3.3, 1.8, 0.5], "rev-vdW-DF2": [0.6, -0.8, -1.7], "optB88-vdW": [3.8, 2.1, 0.8], "HSE06-D3(BJ)": [3.8, 2.1, 0.7], "ωB97M-V": [3.9, 2.6, 1.1], "spread": [3.3, 3.4, 2.8]}, "other_reactions": [{"equation": "Hf(NMe₂)₄ → HfC₈H₂₄N₄*, with new covalent bonds, with further changes of bonds", "doubts": ["Some of these results are doubtful; see the notes after them."], "r²SCAN+rVV10": {"reaction_energy_eV": -2.14}, "notes_on_the_results": {"doubts": ["Bonds other than its own changed too, and the energies include that.", "Its reaction energy is that of a lower form of the product, to which no way was calculated."]}}], "notes_on_the_results": {"doubts": ["The bound molecule has a bond far longer than in the gas (Hf–N, by 20%), so it's only loosely called whole."]}}}, "inhibitor_on_the_clean_surfaces": {"W(110)": {"cell": "1.13 nm², 64 atoms before the gas, 3×3 k-points and 570 eV", "whole_molecule": {"held_by": "2 bonds between its O and the face's W, 5 bonds between its C and the face's W and 1 bond between its F and the face's W", "shortest_distances_Å": {"its O to the face's W": 2.0, "its C to the face's W": 2.18, "its F to the face's W": 2.53}, "its_most_stretched_bond": "O–C, by 14%", "bader_charge_of_the_bound_molecule_e": -1.67, "binding_energy_eV": {"r²SCAN+rVV10": -3.76, "rev-vdW-DF2": -3.19, "optB88-vdW": -3.19, "spread": "0.57 eV (15%)"}, "vibrations": "calculated", "desorption": {"log10_prefactor_per_second_at_250_C": 20.1, "log10_rate_constant_per_second": {"r²SCAN+rVV10": [-24.6, -16.0, -10.2], "rev-vdW-DF2": [-17.8, -10.5, -5.6], "optB88-vdW": [-17.8, -10.5, -5.6], "spread": [6.8, 5.5, 4.6]}}}, "fastest_reaction_by_r²SCAN+rVV10_at_250_C": {"equation": "Hhfac → hfac* + H*, by O–H scission", "doubts": ["Some of these results are doubtful; see the notes after them."], "sort": "scission of its O–H bond", "lengths_at_its_top_Å": {"O–H, parting": 1.18}, "bader_charge_of_the_gas's_atoms_at_its_end_e": -2.72, "barrier_eV": {"r²SCAN+rVV10": 0.91, "rev-vdW-DF2": 0.89, "optB88-vdW": 0.94, "spread": "0.05 eV (5%)"}, "top_eV": {"r²SCAN+rVV10": -2.85, "rev-vdW-DF2": -2.3, "optB88-vdW": -2.25, "spread": "0.60 eV (21%)"}, "vibrations": "calculated", "log10_prefactor_per_second_at_250_C": 13.7, "notes_on_the_results": {"doubts": ["Its reaction energy is that of a lower form of the product, to which no way was calculated."]}}, "log10_rate_of_the_fastest_reaction_per_site_per_second": {"r²SCAN+rVV10": [4.5, 5.2, 5.2], "rev-vdW-DF2": [4.6, 5.2, 5.2], "optB88-vdW": [4.2, 5.1, 5.2], "spread": [0.4, 0.1, 0.0]}, "other_reactions": [{"equation": "Hhfac → C₅HF₆O₂* + H*, by C–H scission"}]}, "Si₃N₄": {"cell": "1.16 nm², 105 atoms before the gas, 1×1 k-points and 570 eV", "whole_molecule": {"held_by": "1 hydrogen bond between its O and the face's H", "shortest_distances_Å": {"its O to the face's H": 2.14}, "bader_charge_of_the_bound_molecule_e": -0.13, "binding_energy_eV": {"r²SCAN+rVV10": -0.87, "rev-vdW-DF2": -0.73, "optB88-vdW": -0.96, "HSE06-D3(BJ)": -0.75, "ωB97M-V": -0.87, "spread": "0.23 eV (26%)"}, "vibrations": "calculated", "desorption": {"log10_prefactor_per_second_at_250_C": 18.1, "log10_rate_constant_per_second": {"r²SCAN+rVV10": [9.0, 10.8, 11.9], "rev-vdW-DF2": [10.7, 12.1, 13.1], "optB88-vdW": [7.9, 9.8, 11.2], "HSE06-D3(BJ)": [10.4, 11.9, 12.8], "ωB97M-V": [9.0, 10.7, 11.9], "spread": [2.8, 2.3, 1.9]}}}, "fastest_reaction_by_r²SCAN+rVV10_at_250_C": {"equation": "Hhfac → C₅HO₂F₆* + H*", "doubts": ["Some of these results are doubtful; see the notes after them."], "sort": "a reaction in which its O–H bond parts", "bader_charge_of_the_gas's_atoms_at_its_end_e": -0.44, "vibrations": "calculated", "notes_on_the_results": {"doubts": ["No barrier was found on the path to its product. By r²SCAN+rVV10 at 250 °C its product mostly falls back, so its rate rests on the assumed further step, and would be higher if that is quicker."]}}, "log10_rate_of_the_fastest_reaction_per_site_per_second": {"r²SCAN+rVV10": [3.1, 0.0, -0.5], "rev-vdW-DF2": [1.1, -1.5, -1.3], "optB88-vdW": [4.6, 1.3, 0.4], "HSE06-D3(BJ)": [1.9, -0.9, -1.4], "ωB97M-V": [3.5, 0.4, -0.1], "spread": [3.5, 2.8, 1.8]}, "other_reactions": [{"equation": "Hhfac → hfac* + H*, by O–H scission, opening one of the face's Si–N bonds", "notes_on_the_results": {"doubts": ["At 250 °C its product mostly falls back."]}}, {"equation": "NH₂* + Hhfac → hfac* + NH₃", "doubts": ["Some of these results are doubtful; see the notes after them."], "r²SCAN+rVV10": {"top_eV": -0.09, "reaction_energy_with_the_by_product_in_the_gas_eV": -0.66}, "notes_on_the_results": {"doubts": ["Another proposed path, which might be lower, came to nothing in DFT.", "A path with a saddle 0.13 eV lower was passed over, for its poorer product or its other stages."]}}]}}, "inhibitor_layers": {"W(110)": {"form": "a layer of C₅HO₂F₆ from Hhfac, held by C–W, O–W and F–W bonds (Hhfac → C₅HO₂F₆* + ½ H₂)", "molecules_in_the_cell": 3, "molecules_per_nm2": 2.0, "height_Å": 4.3, "bonds_to_the_face": {"O–W": {"for_each_molecule": 4.0, "mean_Å": 2.13}, "C–W": {"for_each_molecule": 4.0, "mean_Å": 2.33}, "F–W": {"for_each_molecule": 1.0, "mean_Å": 2.45}}, "share_of_the_face_hidden_from_above": 0.83, "widest_opening_from_above_Å": 2.6, "widest_opening_with_one_missing_Å": 5.0, "energy_of_adding_the_first_eV": {"r²SCAN+rVV10": -4.16, "rev-vdW-DF2": -3.62, "optB88-vdW": -3.68, "spread": "0.54 eV (13%)"}, "loss_by_H₂O": {"equation": "C₅HF₆O₂* + H₂O → Hhfac + OH*", "top_eV": {"r²SCAN+rVV10": -0.49, "rev-vdW-DF2": -0.4, "optB88-vdW": -0.39, "spread": "0.10 eV (20%)"}, "note": "In r²SCAN+rVV10 its top is crossed far faster than this, and the rate is set by the escape of what leaves.", "reaction_energy_with_the_by_product_adsorbed_eV": {"r²SCAN+rVV10": -0.68, "rev-vdW-DF2": -0.55, "optB88-vdW": -0.57, "spread": "0.13 eV (19%)"}, "reaction_energy_with_the_by_product_in_the_gas_eV": {"r²SCAN+rVV10": 3.03, "rev-vdW-DF2": 2.57, "optB88-vdW": 2.67, "spread": "0.46 eV (15%)"}, "vibrations": "calculated", "log10_rate_per_molecule_per_second": {"r²SCAN+rVV10": [-29.3, -20.6, -15.8], "rev-vdW-DF2": [-22.4, -16.0, -12.0], "optB88-vdW": [-23.9, -17.0, -12.8], "spread": [6.9, 4.6, 3.8]}}}, "Si₃N₄": {"form": "a layer of C₅HO₂F₆ from Hhfac, held by O–Si bonds, in place of some of the face's NH₂ (Hhfac + NH₂* → C₅HO₂F₆* + NH₃)", "molecules_in_the_cell": 2, "molecules_per_nm2": 1.7, "height_Å": 3.5, "bonds_to_the_face": {"O–Si": {"for_each_molecule": 1.0, "mean_Å": 1.7}}, "hydrogen_bonds": {"the face's N–H to its O": {"for_each_molecule": 1.5, "mean_Å": 2.23}}, "share_of_the_face_hidden_from_above": 0.69, "widest_opening_from_above_Å": 2.4, "widest_opening_with_one_missing_Å": 6.9, "face's_protons_left_in_the_cell": {"N–H": 11}, "energy_of_adding_the_first_eV": {"r²SCAN+rVV10": -0.68, "rev-vdW-DF2": -0.58, "optB88-vdW": -0.8, "HSE06-D3(BJ)": -0.65, "ωB97M-V": -0.82, "spread": "0.24 eV (35%)"}, "loss_by_heat": {"equation": "C₅HF₆O₂* + H* → Hhfac", "top_eV": {"r²SCAN+rVV10": 3.82, "rev-vdW-DF2": 3.54, "optB88-vdW": 3.62, "HSE06-D3(BJ)": 3.85, "ωB97M-V": 3.95, "spread": "0.41 eV (11%)"}, "reaction_energy_with_the_by_product_in_the_gas_eV": {"r²SCAN+rVV10": 4.19, "rev-vdW-DF2": 3.77, "optB88-vdW": 4.16, "HSE06-D3(BJ)": 4.08, "ωB97M-V": 4.38, "spread": "0.61 eV (15%)"}, "vibrations": "calculated", "log10_rate_per_molecule_per_second": {"r²SCAN+rVV10": [-31.8, -23.1, -17.3], "rev-vdW-DF2": [-28.5, -20.5, -15.1], "optB88-vdW": [-30.1, -21.4, -15.8], "HSE06-D3(BJ)": [-32.1, -23.4, -17.5], "ωB97M-V": [-33.4, -24.4, -18.4], "spread": [4.9, 3.9, 3.3]}}, "loss_by_H₂O": {"equation": "C₅HF₆O₂* + H₂O → Hhfac + OH*", "top_eV": {"r²SCAN+rVV10": 0.75, "rev-vdW-DF2": 0.77, "optB88-vdW": 0.78, "HSE06-D3(BJ)": 0.89, "ωB97M-V": 0.97, "spread": "0.22 eV (29%)"}, "reaction_energy_with_the_by_product_in_the_gas_eV": {"r²SCAN+rVV10": 0.18, "rev-vdW-DF2": 0.11, "optB88-vdW": 0.4, "HSE06-D3(BJ)": 0.17, "ωB97M-V": 0.4, "spread": "0.29 eV (161%)"}, "vibrations": "calculated", "log10_rate_per_molecule_per_second": {"r²SCAN+rVV10": [-8.9, -7.1, -5.8], "rev-vdW-DF2": [-9.1, -7.2, -5.9], "optB88-vdW": [-9.3, -7.3, -6.0], "HSE06-D3(BJ)": [-10.6, -8.4, -6.9], "ωB97M-V": [-11.5, -9.1, -7.5], "spread": [2.6, 2.0, 1.7]}}}}, "precursor_on_a_full_layer": {"W(110)": {"cell": "1.48 nm², with 126 atoms in the slab and its layer, 2×2 k-points and a cutoff of 570 eV", "not_searched": ["No further reaction was searched, since in the learned potential the precursor reacts freely with the face itself."], "whole_molecule": {"held_by": "no bond or hydrogen bond, going by distances", "shortest_distances_Å": {"its H to the face's W": 2.3}, "height_of_its_Hf_above_the_undisturbed_layer's_highest_heavy_atom_Å": 1.7, "bader_charge_of_the_bound_molecule_e": 0.27, "binding_energy_eV": {"r²SCAN+rVV10": -1.08, "rev-vdW-DF2": -0.84, "optB88-vdW": -1.19, "spread": "0.35 eV (32%)"}, "vibrations": "estimated", "desorption": {"log10_prefactor_per_second_at_250_C": 19.1, "log10_rate_constant_per_second": {"r²SCAN+rVV10": [7.6, 9.8, 11.3], "rev-vdW-DF2": [10.5, 12.1, "at once"], "optB88-vdW": [6.3, 8.7, 10.4], "spread": [4.2, 3.4, null]}}}, "fastest_reaction_by_r²SCAN+rVV10_at_250_C": {"equation": "Hf(NMe₂)₄ → C₈H₂₃HfN₄* + H*, by C–H scission", "doubts": ["Some of these results are doubtful; see the notes after them."], "sort": "scission of one of its C–H bonds", "lengths_at_its_top_Å": {"C–H, parting": 1.53}, "barrier_eV": {"r²SCAN+rVV10": 0.5, "rev-vdW-DF2": 0.53, "optB88-vdW": 0.53, "spread": "0.03 eV (6%)"}, "top_eV": {"r²SCAN+rVV10": -0.58, "rev-vdW-DF2": -0.31, "optB88-vdW": -0.66, "spread": "0.35 eV (60%)"}, "reaction_energy_eV": {"r²SCAN+rVV10": -1.47, "rev-vdW-DF2": -1.23, "optB88-vdW": -1.58, "spread": "0.35 eV (24%)"}, "vibrations": "estimated", "log10_prefactor_per_second_at_250_C": 10.8, "notes_on_the_results": {"doubts": ["By r²SCAN+rVV10 at 250 °C its H could return within a second, so its rate holds only if that H is carried off.", "Its product has a HfC₈H₂₃N₄ with no bond to the face or the layer. Whether that would stay wasn't calculated.", "The search moved inhibitors by up to 1.9 Å across the face, and the energies include that. No barrier to those moves was calculated, so the layer may block more than this shows."]}}, "log10_rate_of_the_fastest_reaction_per_site_per_second": {"r²SCAN+rVV10": [3.4, 1.9, 0.9], "rev-vdW-DF2": [0.2, -0.7, -1.3], "optB88-vdW": [4.0, 2.7, 1.6], "spread": [3.8, 3.4, 2.9]}}, "Si₃N₄": {"cell": "1.16 nm², with 127 atoms in the slab and its layer, 1×1 k-points and a cutoff of 570 eV", "not_searched": ["The clean face's reaction Hf(NMe₂)₄ → HfC₈H₂₄N₄*, with new covalent bonds, with further changes of bonds wasn't searched here."], "whole_molecule": {"held_by": "no bond or hydrogen bond, going by distances", "shortest_distances_Å": {"its H to an inhibitor's F": 2.47}, "height_of_its_Hf_above_the_undisturbed_layer's_highest_heavy_atom_Å": 1.3, "bader_charge_of_the_bound_molecule_e": 0.09, "binding_energy_eV": {"r²SCAN+rVV10": -0.76, "rev-vdW-DF2": -0.57, "optB88-vdW": -0.99, "HSE06-D3(BJ)": -0.59, "spread": "0.42 eV (55%)"}, "vibrations": "estimated", "desorption": {"log10_prefactor_per_second_at_250_C": 19.1, "log10_rate_constant_per_second": {"r²SCAN+rVV10": [11.4, 12.9, "at once"], "rev-vdW-DF2": ["at once", "at once", "at once"], "optB88-vdW": [8.6, 10.7, 12.0], "HSE06-D3(BJ)": ["at once", "at once", "at once"]}}}, "fastest_reaction_by_r²SCAN+rVV10_at_250_C": {"equation": "N–H* + Hf(NMe₂)₄ → N–Hf(NMe₂)₃* + HNMe₂", "sort": "exchange of its NMe₂ with the face's N–H", "lengths_at_its_top_Å": {"N–H, parting": 1.24, "H–N, forming": 1.33, "Hf–N, forming": 2.68}, "barrier_eV": {"r²SCAN+rVV10": 1.89, "rev-vdW-DF2": 2.2, "optB88-vdW": 2.09, "HSE06-D3(BJ)": 2.19, "spread": "0.31 eV (16%)"}, "top_eV": {"r²SCAN+rVV10": 1.13, "rev-vdW-DF2": 1.63, "optB88-vdW": 1.1, "HSE06-D3(BJ)": 1.6, "spread": "0.53 eV (47%)"}, "reaction_energy_with_the_by_product_in_the_gas_eV": {"r²SCAN+rVV10": 1.44, "rev-vdW-DF2": 1.79, "optB88-vdW": 1.42, "HSE06-D3(BJ)": 1.78, "spread": "0.37 eV (26%)"}, "vibrations": "estimated", "log10_prefactor_per_second_at_250_C": 7.9, "notes_on_the_results": {"doubts": ["In DFT its products didn't keep the equation's bonds while they lay together on the surface, so only their energy apart is given."]}}, "log10_rate_of_the_fastest_reaction_per_site_per_second": {"r²SCAN+rVV10": [-21.1, -18.5, -16.7], "rev-vdW-DF2": [-26.8, -22.9, -20.3], "optB88-vdW": [-20.7, -18.2, -16.4], "HSE06-D3(BJ)": [-26.6, -23.0, -20.4], "spread": [6.1, 4.8, 4.0]}, "other_reactions": [{"equation": "[C₅HF₆O₂]* + Hf(NMe₂)₄ → NMe₂* + [C₅HF₆O₂]Hf(NMe₂)₃, where the inhibitor's group is in square brackets", "r²SCAN+rVV10": {"reaction_energy_with_the_by_product_in_the_gas_eV": -0.95}}]}}, "precursor_on_a_layer_with_one_molecule_missing": {"W(110)": {"cell": "1.48 nm², with 112 atoms in the slab and its layer, 2×2 k-points and a cutoff of 570 eV", "not_searched": ["No further reaction was searched, since in the learned potential the precursor reacts freely with the face itself."], "whole_molecule": {"held_by": "no bond or hydrogen bond, going by distances", "shortest_distances_Å": {"its H to the face's W": 2.07}, "height_of_its_Hf_above_the_undisturbed_layer's_highest_heavy_atom_Å": 1.1, "bader_charge_of_the_bound_molecule_e": 0.18, "binding_energy_eV": {"r²SCAN+rVV10": -1.44, "rev-vdW-DF2": -1.17, "optB88-vdW": -1.47, "spread": "0.30 eV (21%)"}, "vibrations": "estimated", "desorption": {"log10_prefactor_per_second_at_250_C": 19.8, "log10_rate_constant_per_second": {"r²SCAN+rVV10": [2.6, 5.9, 8.2], "rev-vdW-DF2": [5.8, 8.5, 10.3], "optB88-vdW": [2.3, 5.7, 8.0], "spread": [3.5, 2.8, 2.3]}}}, "fastest_reaction_by_r²SCAN+rVV10_at_250_C": {"equation": "Hf(NMe₂)₄ → C₈H₂₃HfN₄* + H*, by C–H scission", "sort": "scission of one of its C–H bonds", "lengths_at_its_top_Å": {"C–H, parting": 1.21}, "barrier_eV": {"r²SCAN+rVV10": 0.32, "rev-vdW-DF2": 0.55, "optB88-vdW": 0.71, "spread": "0.39 eV (122%)"}, "top_eV": {"r²SCAN+rVV10": -1.12, "rev-vdW-DF2": -0.62, "optB88-vdW": -0.76, "spread": "0.50 eV (45%)"}, "reaction_energy_eV": {"r²SCAN+rVV10": -2.87, "rev-vdW-DF2": -2.28, "optB88-vdW": -2.43, "spread": "0.59 eV (21%)"}, "vibrations": "estimated", "log10_prefactor_per_second_at_250_C": 11.1}, "log10_rate_of_the_fastest_reaction_per_site_per_second": {"r²SCAN+rVV10": [4.1, 4.1, 4.0], "rev-vdW-DF2": [3.8, 2.4, 1.2], "optB88-vdW": [3.7, 3.5, 2.3], "spread": [0.4, 1.7, 2.8]}}, "Si₃N₄": {"cell": "1.16 nm², with 116 atoms in the slab and its layer, 1×1 k-points and a cutoff of 570 eV", "not_searched": ["The clean face's reaction Hf(NMe₂)₄ → HfC₈H₂₄N₄*, with new covalent bonds, with further changes of bonds wasn't searched here."], "whole_molecule": {"held_by": "hydrogen bonding of its N to the face's H", "shortest_distances_Å": {"its N to the face's H": 2.12}, "height_of_its_Hf_above_the_undisturbed_layer's_highest_heavy_atom_Å": 0.1, "bader_charge_of_the_bound_molecule_e": 0.06, "binding_energy_eV": {"r²SCAN+rVV10": -1.04, "rev-vdW-DF2": -0.9, "optB88-vdW": -1.32, "HSE06-D3(BJ)": -1.06, "spread": "0.42 eV (40%)"}, "vibrations": "estimated", "desorption": {"log10_prefactor_per_second_at_250_C": 19.1, "log10_rate_constant_per_second": {"r²SCAN+rVV10": [8.0, 10.2, 11.6], "rev-vdW-DF2": [9.6, 11.5, 12.7], "optB88-vdW": [4.7, 7.5, 9.3], "HSE06-D3(BJ)": [7.8, 10.0, 11.4], "spread": [4.9, 4.0, 3.4]}}}, "fastest_reaction_by_r²SCAN+rVV10_at_250_C": {"equation": "N–H* + Hf(NMe₂)₄ → N–Hf(NMe₂)₃* + HNMe₂", "sort": "exchange of its NMe₂ with the face's N–H", "lengths_at_its_top_Å": {"N–H, parting": 1.26, "H–N, forming": 1.36, "Hf–N, forming": 2.44}, "barrier_eV": {"r²SCAN+rVV10": 0.53, "rev-vdW-DF2": 0.62, "optB88-vdW": 0.61, "HSE06-D3(BJ)": 0.53, "spread": "0.09 eV (17%)"}, "top_eV": {"r²SCAN+rVV10": -0.51, "rev-vdW-DF2": -0.29, "optB88-vdW": -0.71, "HSE06-D3(BJ)": -0.53, "spread": "0.42 eV (82%)"}, "reaction_energy_with_the_by_product_in_the_gas_eV": {"r²SCAN+rVV10": -0.69, "rev-vdW-DF2": -0.6, "optB88-vdW": -0.9, "HSE06-D3(BJ)": -0.89, "spread": "0.30 eV (43%)"}, "desorption_barrier_of_the_by_product_eV": {"r²SCAN+rVV10": 0.66, "rev-vdW-DF2": 0.44, "optB88-vdW": 0.62, "HSE06-D3(BJ)": 0.53, "spread": "0.22 eV (33%)"}, "vibrations": "calculated and estimated", "log10_prefactor_per_second_at_250_C": 10.7}, "log10_rate_of_the_fastest_reaction_per_site_per_second": {"r²SCAN+rVV10": [1.6, 0.4, -0.4], "rev-vdW-DF2": [-1.1, -1.7, -2.2], "optB88-vdW": [3.7, 2.4, 1.3], "HSE06-D3(BJ)": [1.8, 0.6, -0.2], "spread": [4.8, 4.1, 3.5]}}}, "comparison": {"about": "These are calculated steps on ideal slabs, and no forecast of whether or where a film grows, even where the methods agree. A rule that we built on such steps called 22 of 50 published cases of selective deposition rightly (44%), where always saying “no selectivity” gets 25. What follows comes from the same states as the rates above. The precursor's uptake is how often an empty site gains it for at least a second. Where the bound molecule stays that long, every collision is assumed to count, less any that a calculated saddle before that state turns back. Otherwise it's the collisions times the chance of its likeliest reaction that leaves its central atom there. It has a range where a product can fall back or carry that atom off, or where the whole molecule, if it ignored its neighbours, would fill most sites but leaves within a second, as the further step that uses that state up takes a second or no time. Where r²SCAN+rVV10 has a by-product leave within that second, its calculated exit is the further step, and gives no range. By our own criterion the inhibitor stays where a lone molecule takes the layer's form within 100 s at 100 Pa, and then can't return to the gas within a second. A form that loses an H to a metal, or an acidic one to a bare metallic nitride's N or a metal's adsorbed O (whose hop to the metal is assumed), stays instead unless it's over 0.2 eV uphill in free energy, with that H adsorbed or gone as H₂ at 0.1 Pa, and always where we lack the H's energy. The layer is then taken to be complete, unless heat removes one of its molecules, or takes one over the top of a scission on a metal (other than a β hydrogen's), within a second, which may only thin it, and the precursor then has no rate. Nor has it where a form that wouldn't last crosses such a top, or loses one of two fragments other than H, sooner than it returns to the gas. Otherwise, where no form stays the surface is taken to be clean, though a few molecules may still break there, and where only another form does, whose layer wasn't calculated, the precursor has no rate. A layer is full by our own cut-off on what a further molecule gains, and a missing molecule's site is as it was before the inhibitor came. Further bonds, cross-links and reactions of a molecule's leftover ligands are left out, and only a few sorts of loss were searched. A form that has given off a by-product is assumed not to return, though on a hydroxylated oxide it might, by taking a neighbouring OH's proton.", "the_inhibitor's_fate": {"W(110)": {"note": "These leave out its decomposition, which has no calculated rate.", "r²SCAN+rVV10": ["stays unless it decomposes", "stays unless it decomposes", "stays unless it decomposes"], "rev-vdW-DF2": ["stays unless it decomposes", "stays unless it decomposes", "stays unless it decomposes"], "optB88-vdW": ["stays unless it decomposes", "stays unless it decomposes", "stays unless it decomposes"]}, "Si₃N₄": {"r²SCAN+rVV10": ["stays", "stays", "stays"], "rev-vdW-DF2": ["stays", "stays", "stays"], "optB88-vdW": ["stays", "stays", "stays"], "HSE06-D3(BJ)": ["stays", "stays", "stays"], "ωB97M-V": ["stays", "stays", "stays"]}}, "log10_of_the_precursor's_uptake_on_W(110)_over_that_on_Si₃N₄": {"without the inhibitor": {"r²SCAN+rVV10": [0.8, 2.3, 3.5], "rev-vdW-DF2": [3.5, 4.9, 5.8], "optB88-vdW": [0.3, 1.9, 3.3], "spread": [3.2, 3.0, 2.5]}}, "at_250_C": {"the inhibitor": "By r²SCAN+rVV10, on W(110) the inhibitor stays unless it decomposes, and on Si₃N₄ it stays. On W(110) one more molecule would still lower the free energy, by about 1.2 eV, so a real layer is probably denser, and may block better. On W(110) no rate is given for the layer's loss by heat.", "without the inhibitor": "By r²SCAN+rVV10, on W(110) the precursor binds by 4.0 eV and stays, and is assumed to be taken up at every collision, which is an upper limit, as any barrier on its way in is left out. On Si₃N₄ the precursor is taken up by reacting (N–H* + Hf(NMe₂)₄ → N–Hf(NMe₂)₃* + HNMe₂), at about 10^2 s⁻¹. Its calculated uptake is at least tenfold faster on W(110) by all 3 methods. It's over 1 s⁻¹ on both by r²SCAN+rVV10 and optB88-vdW."}}, "run_times": {"about": "Measured hours of all the calculations that this pair draws on, most of which other records share. A card is a GPU.", "programs": ["dft", "dft", "PET-MAD-S 1.6.0", "dft-python", "simple-dftd3 1.7"], "r²SCAN+rVV10": {"core_hours": 1479.28}, "rev-vdW-DF2": {"core_hours": 123.1}, "optB88-vdW": {"core_hours": 144.18}, "HSE06-D3(BJ)": {"core_hours": 0.29, "card_hours": 0.26}, "ωB97M-V": {"core_hours": 0.57, "card_hours": 0.32}, "searches, and other runs": {"core_hours": 529.45, "card_hours": 0.24}}}